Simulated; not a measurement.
{"formula": "Cs2NaVH6", "space_group": "P-3m1", "property": "Bader charges", "method": {"name": "r²SCAN, with Bader's analysis of the density", "program": "our DFT code", "known_error": "In our tests on over 100 crystals, our DFT code's and VASP's mean charges of an element differed by 0.01 e in the median, and by about 0.3 e at most, in perchlorates, where our DFT code's match a calculation with all the electrons."}, "notes": ["A Bader charge is not an oxidation state: in a salt it's usually smaller, and in an alloy it also counts how the atoms share the space.", "Our own script averages the atoms' charges, and gives any maximum of the density on a bond between two like atoms of a non-metal or metalloid to those atoms.", "The remaining notes are on the crystal's structure and ground state.", "r²SCAN can choose the wrong magnetic order, or give one to a crystal that really has none."], "caution": "The crystal's structure or ground state is in some doubt; see the notes after the results.", "values": {"mean_charges_e": {"Cs": 0.81, "Na": 0.82, "V": 1.44, "H": -0.65}, "mean_basin_volumes_Å3": {"Cs": 42.1, "Na": 10.2, "V": 11.2, "H": 15.5}}, "structure": {"cell": {"a": 6.404, "c": 5.701}, "sites": [["Cs", "2d", "1/3", "2/3", 0.2913], ["Na", "1a", 0, 0, 0], ["V", "1b", 0, 0, 0.5], ["H", "6i", 0.1314, 0.8686, 0.6908]], "relaxed_in": "r²SCAN", "starting_structure": "a calculated one from the Alexandria database"}, "ground_state": {"method": "r²SCAN", "program": "our DFT code", "energy_above_hull_meV_per_atom": 55, "magnetic_order": "antiferromagnetic"}, "notes_on_the_results": {"notes": ["The remaining notes are on the crystal's structure and ground state.", "In its magnetic order, a distortion strains the crystal by up to 0.8% and shifts atoms by up to 0.02 Å, which is averaged out in the structure that is given.", "Without a U, the gap in r²SCAN of a compound with moments on an open d shell can be several times too narrow."]}, "run_times": {"this_property": ["Our DFT code, r²SCAN single point with Bader charges (20 atoms, 96 k-points, spin-polarised): 21 s on 16 vCPUs (Intel Xeon)."]}}